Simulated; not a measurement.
{"formula": "Ca4InGa2", "space_group": "R-3m", "property": "orbital make-up of the electronic states", "method": {"name": "r²SCAN, with Löwdin's projections of the states", "program": "our DFT code", "known_error": "In our tests on 61 crystals, our DFT code and VASP agreed within 0.05 eV on a centre and 1 point on a share nine times in ten, but another choice of orbitals often changes a share by 10 to 60% of itself, and typically moves a centre by 0.1 eV, or by 0.3 for an early metal's d and 0.7 for a metal's p."}, "notes": ["Our DFT code projects the states on free atoms' orbitals, made orthogonal by Löwdin's method, and our own script averages over energy, so counts and shares are approximate.", "A shell's centre is the mean energy of the middle 80% of its filled states, over all its element's atoms, and its marks are the means around their 10% and 90% points. Its count includes its share of the bonds, so a formally empty shell has one too.", "Energies are from the Fermi level, and states are counted down to −17 eV. A shell may have gaps between its marks, so its centre is a mean and needn't be a level. Weight in a distant band can pull a mark far out, and the centre too.", "Densities of states are of both spins, and are converged to about 5%, except beside narrow peaks and in dips. Those at the Fermi level are averaged over about 0.1 eV, so beside a steep edge they take in its tail.", "The rest of the states lies in shells that aren't named, such as most elements' outer s, or in no orbital, as between the atoms. Most metals' empty p shells aren't projected on, so their neighbours' counts and shares take in part of that weight.", "The empty d shell of Ca is projected on for the shares, and not for the counts.", "The d shell of Ca is wide enough to take in part of the neighbours' states, so its weight at the Fermi level can be too high.", "These states are calculated without spin–orbit coupling, which would split In 5p."], "structure": {"cell": {"a": 5.221, "c": 25.557}, "sites": [["Ca", "6c", 0, 0, 0.1275], ["Ca", "6c", 0, 0, 0.379], ["In", "3a", 0, 0, 0], ["Ga", "6c", 0, 0, 0.2524]], "relaxed_in": "r²SCAN", "starting_structure": "a calculated one from the Alexandria database"}, "values": {"filled_shells": {"In 5s": {"electrons_per_atom": 1.6, "centre_eV": -5.24, "lower_mark_eV": -6.9, "upper_mark_eV": -1.9}, "In 5p": {"electrons_per_atom": 2.5, "centre_eV": -1.8, "lower_mark_eV": -5.0, "upper_mark_eV": -0.8}, "Ga 4s": {"electrons_per_atom": 1.6, "centre_eV": -5.74, "lower_mark_eV": -6.7, "upper_mark_eV": -3.3}, "Ga 4p": {"electrons_per_atom": 3.2, "centre_eV": -1.11, "lower_mark_eV": -2.9, "upper_mark_eV": -0.2}}, "states_at_the_fermi_level_per_eV_per_atom": 0.42, "mean_states_per_eV_per_atom_in_ranges_from_the_fermi_level": {"−1.5 to 0 eV": 0.69, "−0.3 to 0 eV": 0.79, "0 to 0.3 eV": 0.49, "0 to 1.5 eV": 0.52}, "shares_at_the_fermi_level_percent": {"Ga 4p": 50, "Ca 3d": 33, "In 5p": 5, "In 5s": 4, "Ga 4s": 1, "the rest": 8}, "states_at_the_fermi_level_per_eV_per_atom_of_its_element": {"Ca 3d": 0.24, "In 5s": 0.11, "In 5p": 0.14, "Ga 4s": 0.008, "Ga 4p": 0.74}}, "ground_state": {"method": "r²SCAN", "program": "our DFT code", "energy_above_hull_meV_per_atom": 92, "magnetic_order": "none"}, "notes_on_the_results": {"notes": ["Within 1.5 eV of the Fermi level the density of states, per eV and atom and averaged over about 0.1 eV, is highest (1.23) at −1.15 eV. It stays above half of that from −1.33 to −0.98 eV. Within 1.5 eV of the Fermi level it is lowest (0.31) at −0.65 eV."]}, "run_times": {"this_property": ["Our DFT code, r²SCAN single point with density of states, 2 runs (7 atoms, 8×8×8 k-mesh, 15×15×15 k-mesh for the density of states): 22 s each on 16 vCPUs (AMD EPYC).", "Of these, the runs added for the analysis of the shells (methods run: r²SCAN) used 5.9 vCPU-minutes.", "Of these, the runs added for the analysis of the Fermi level (methods run: r²SCAN) used 5.9 vCPU-minutes.", "A calculation may also rest on runs that weren't added for it."]}}